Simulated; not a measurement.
{"formula": "MoNiPt6", "space_group": "C2/m", "property": "relaxed structure and formation energy", "method": {"name": "r²SCAN", "program": "our DFT code", "known_error": "On magnetic metals in our tests, it missed measured formation enthalpies by 0.08 eV per atom and volumes by 2% on average. Its competing phases and elements may have used any of our builds. Put on one zero, their energies agreed within 0.13 meV per atom in nine of ten, but about one magnetic run in fifty ended in another state."}, "notes": ["A learned potential took the relaxation's first steps, and DFT finished it. No distortion of lower symmetry was looked for, except any that an order of spins or orbitals brings, so the crystal may be unstable against one.", "The values with spin–orbit coupling rest on a further run, with no atom moved and the spins started along c. All the others leave it out. In our tests on six compounds, our DFT code and VASP differed by 0.01 eV per atom on average in the coupling's effect on the formation energy.", "The hull is built from a list of measured and predicted phases of these elements, in the same method. Most of those were relaxed by a learned potential and then loosely by DFT, which in a few left the potential's cell as it was.", "In our tests the cohesive energies of 22 transition metals missed by 0.4 eV per atom on average, and a compound carries its elements' errors in proportion.", "The states at the Fermi level are averaged over about 0.1 eV.", "A label such as Pt1 counts that element's sites, in the structure's order.", "The formation energy is relative to bcc Mo, ferromagnetic fcc Ni and fcc Pt.", "Our list of phases has no other structure of this formula, so none was compared.", "A non-collinear magnetic order, of which none was calculated, may be lower.", "r²SCAN can give a metal moments that are too large, or that the real one lacks, and can choose the wrong order."], "caution": "Some of these results are doubtful; see the notes after them.", "structure": {"cell": {"a": 8.775, "b": 3.875, "c": 7.777, "beta": 116.64}, "sites": [["Mo", "2a", 0, 0, 0], ["Ni", "2c", 0, 0, 0.5], ["Pt", "4i", 0.2492, 0, 0.8735], ["Pt", "4i", 0.2531, 0, 0.3778], ["Pt", "4i", 0.4981, 0, 0.753]], "relaxed_in": "r²SCAN", "before_relaxation": {"source": "a calculated one from the Alexandria database", "space_group": "C2/m", "cell": {"a": 8.836, "b": 3.904, "c": 7.832, "beta": 116.4}, "sites": [["Mo", "2a", 0, 0, 0], ["Ni", "2c", 0, 0, 0.5], ["Pt", "4i", 0.2502, 0, 0.8745], ["Pt", "4i", 0.2523, 0, 0.377], ["Pt", "4i", 0.4982, 0, 0.7516]]}}, "values": {"formation_energy_eV_per_atom": -0.207, "energy_above_hull_meV_per_atom": 14, "cohesive_energy_eV_per_atom": 5.75, "band_gap_eV": 0.0, "states_at_fermi_level_per_eV_per_atom": 0.81, "unenhanced_sommerfeld_coefficient_mJ_per_K2_per_mol_of_atoms": 1.9, "density_g_per_cm3": 18.62, "volume_Å3_per_atom": 14.77, "magnetic_order": "ferromagnetic", "kind_of_order_is_decided_in_this_method": false, "net_moment_μB_per_formula_unit": 1.54, "formation_energy_with_spin_orbit_eV_per_atom": -0.193, "band_gap_with_spin_orbit_eV": 0.0, "states_at_fermi_level_with_spin_orbit_per_eV_per_atom": 0.86, "dimensions_of_bonding": 3, "is_polar": false, "nearest_neighbours_Å": {"Mo–Pt": 2.72, "Pt–Pt": 2.73, "Ni–Pt": 2.74}, "neighbours": {"Mo": "12 Pt at 2.72 to 2.78 Å [cuboctahedron]", "Ni": "12 Pt (6 at 2.74, 4 at 2.77 and 2 at 2.78 Å) [cuboctahedron]", "Pt1": "8 Pt (1 at 2.74, 3 at 2.75 and 4 at 2.76 Å), 1 Ni at 2.74 Å and 3 Mo (2 at 2.76 and 1 at 2.77 Å) [cuboctahedron]", "Pt2": "8 Pt at 2.73 to 2.79 Å, 3 Ni (2 at 2.74 and 1 at 2.78 Å) and 1 Mo at 2.78 Å [cuboctahedron]", "Pt3": "2 Mo at 2.72 Å, 8 Pt at 2.74 to 2.79 Å and 2 Ni at 2.77 Å [cuboctahedron]"}, "shortest_distances_of_other_pairs_Å": {"Mo–Mo": 3.87, "Ni–Ni": 3.87, "Mo–Ni": 3.89}, "lowest_mixture_of_other_formulas": [{"formula": "MoPt4", "space_group": "I4/m", "share_of_atoms": 0.625, "formation_energy_eV_per_atom": -0.279, "structure_is_by_analogy": true}, {"formula": "NiPt2", "space_group": "I4/mmm", "share_of_atoms": 0.375, "formation_energy_eV_per_atom": -0.125, "structure_is_from": "Alexandria"}], "energy_above_that_mixture_meV_per_atom": 14}, "notes_on_the_results": {"notes": ["The magnetic order is undecided, since the lowest states are too close to rank with confidence."]}, "run_times": {"relaxation_and_ground_state": ["The learned potential PET-OMat, first guess at the structure, which DFT may not use (8 atoms): 8 s on 4 vCPUs (AMD EPYC).", "Our DFT code, r²SCAN single point, 2 runs (8 atoms): 15 s (400 k-points, light settings) and 16 s (100 k-points, spin-polarised) on 4 vCPUs (AMD EPYC).", "Our DFT code, r²SCAN single point, 16 runs (spin-polarised): from 8 s (8 atoms, 400 k-points, light settings) to 3.2 min (32 atoms, 288 k-points) on 16 vCPUs (AMD EPYC), summing to 13 min.", "Our DFT code, r²SCAN relaxation, 4 runs (spin-polarised): from 23 s (8 atoms, 375 k-points, 5 steps) to 2.2 min (32 atoms, 100 k-points, 5 steps) on 16 vCPUs (AMD EPYC), summing to 5.1 min.", "Our DFT code, r²SCAN single point with band energies (8 atoms, 1,152 k-points, bands at 546 k-points, spin-polarised): 62 s on 16 vCPUs (AMD EPYC).", "Our DFT code, r²SCAN single point with density of states (8 atoms, 192 k-points, 1,536-point k-mesh for the density of states, spin-polarised): 20 s on 16 vCPUs (AMD EPYC).", "Our DFT code, r²SCAN+SOC single point with density of states (8 atoms, 192 k-points, 1,536-point k-mesh for the density of states): 73 s on 16 vCPUs (AMD EPYC).", "Together these used 5.6 vCPU-hours."]}}